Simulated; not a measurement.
{"formula": "Ag2InGaSe4", "space_group": "I-4", "property": "point defect", "of": {"defect": "In on Ga's site"}, "method": {"name": "r²SCAN+rVV10 supercell at one k-point, searched from several starting structures in PBEsol, corrected for its size, and set against HSE06's band edges", "program": "VASP 6.6.1, with our DFT code for the band edges and the permittivity, and pydefect 0.10.1 for the correction"}, "notes": ["Charges from +2 to −2 were calculated, in a supercell of 48 atoms whose images lie 11.1 Å apart. There, at one mean-value k-point, away from Γ, VASP relaxed 13 defect structures with PBEsol, and then, with r²SCAN+rVV10, the best at each charge that the defect held. A relaxation stops, often at its first step in the second functional, once it is predicted to gain under 4 meV more in the first or 8 meV in the second, and that gain is counted. One that runs out of steps may have up to 50 meV left. The size correction (after Kumagai and Oba) uses a static permittivity of 10.7 to 11.0 by axis.", "An electron that might trap itself beside it wasn't sought. Only the nearest neighbours are listed, so longer bonds may be left out.", "The remaining notes are on the crystal's structure and ground state.", "r²SCAN+rVV10 puts Cu's and Ag's filled d levels too high, so such a compound's gap is typically 0.6 to 1.1 eV too narrow, and can close."], "structure": {"cell": {"a": 6.048, "c": 11.377}, "sites": [["Ag", "2a", 0, 0, 0], ["Ag", "2c", 0, 0.5, 0.25], ["In", "2b", 0, 0, 0.5], ["Ga", "2d", 0, 0.5, 0.75], ["Se", "8g", 0.2316, 0.2643, 0.6312]], "relaxed_in": "r²SCAN+rVV10", "starting_structure": "a calculated one from the Materials Project"}, "values": {"host_band_gap_eV": 1.18, "stable_charges": [0], "transition_levels": [], "formation_energy_with_fermi_level_at_valence_band_top_eV": {"0": 0.06}, "formation_energy_with_fermi_level_in_mid_gap_eV": 0.06, "growth_for_these_energies": {"favours_the_defect": "most", "chemical_potentials_from_elements_at_0_K_eV": {"In": -0.83, "Ga": -0.89}, "in_equilibrium_with": ["solid AgGaSe₂ from the Materials Project", "solid AgInSe₂ from the Materials Project"]}}, "ground_state": {"method": "r²SCAN+rVV10", "program": "our DFT code", "energy_above_hull_meV_per_atom": 1, "magnetic_order": "none"}, "notes_on_the_results": {"notes": ["Aligned by the mean electrostatic potential, HSE06's valence-band top lies 0.35 eV below r²SCAN+rVV10's, and its conduction-band bottom 0.25 eV above r²SCAN+rVV10's, whose gap is 0.58 eV with the supercell's settings. Unless it is said below, a deep level stays put while those edges move, so its depth changes by that edge's shift.", "The defect is neutral at every Fermi level, with no level in the gap.", "At a charge of 0, it has 4 Se at 2.58 Å, where Ga had 4 Se at 2.41 Å."], "on_the_method": {"known_error": "This sort of defect wasn't checked systematically, but donors' levels deeper than 0.1 eV were 0.4 eV from measured ones on average, and anion vacancies' 0.6 eV; formation energies were 0.5 eV off for Schottky and Frenkel pairs, nearly all in halides, and a like calculation of neutral oxygen vacancies was 0.8 eV off."}}, "run_times": {"this_property": ["Our DFT code, r²SCAN single point, 2 runs (8 atoms): 7 s (4×4×4 k-mesh) and 19 s (200 k-points) on 4 vCPUs (AMD EPYC).", "Our DFT code, r²SCAN single point with band energies, 2 runs (8 atoms, 5×5×5 k-mesh): 12 s (bands at 3 k-points) and 23 s (bands at 97 k-points) on 4 vCPUs (AMD EPYC).", "Our DFT code, HSE06 single point (8 atoms, 75 k-points): 30 s on 16 vCPUs (AMD EPYC).", "Our DFT code, r²SCAN single point with band energies (8 atoms, 5×5×5 k-mesh, bands at 4 k-points): 10 s on 4 vCPUs (AMD EPYC).", "Our DFT code, r²SCAN DFPT Γ-point phonons, permittivity and Born charges with their ground state (8 atoms, 200 k-points, further k-points of its own for the field's response): 5.1 min on 4 vCPUs (Intel Xeon 6975P-C).", "pydefect, finite-size charge corrections, 11 runs: 1 to 4 s each on 4 vCPUs, summing to 26 s.", "Its runs, timed or not, include those on the perfect crystal, and any on an element, but not those behind its hull of competing phases."]}}